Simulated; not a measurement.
{"material": "amorphous SiO₂/largely crystalline HfO₂ with an oxide layer of 75% V and 25% Sc", "family": "dipole layers between amorphous silica and largely crystalline hafnia", "design": {"dopant": "V", "codopant": "Sc", "share": 25}, "added_cations_1e14_per_cm2": {"Sc": 1.81, "V": 5.44}, "method": "Learned potentials made this structure. NEP89 quenched the two films, and PET-MAD relaxed them, and then, with every mass set to 25 u, melted the middle of the stack at 5000 K, held it at 3200 K for 4.5 ps, cooled it to 1400 K in 9 ps and then to 100 K, and relaxed it. r²SCAN at 500 eV (PAW, Γ point, dipole correction) then relaxed it for up to 12 steps, towards 0.12 eV/Å. Atoms tagged 0 stayed where the potentials put them, and those tagged 2 moved as one body. The undoped stacks' and crystalline oxides' values were calculated beforehand in the DFT code, with the same PAW files. A threshold shift is the vacuum step of a blank, which is the same stack with a layer of HfO₂, less this stack's.", "check_against_measurements": "This method missed its check: for six elements, differences between mean shifts were 0.32 V off, where 0.25 was allowed and predicting no change gives 0.44. That supports a large change's direction, and not its size. The other quantities are unchecked. Measured with Sc alone, in other stacks: −0.05 V for a whole film of its oxide, with fixed charge taken out (Adachi et al., ECS Transactions 11(4), 157, 2007). No measured shift was compared for V.", "limits": "There is no silicon channel, gate metal or fixed charge, and the layer was put at the interface by hand. The potentials have no explicit long-range electrostatics. PET-MAD's energies favour large dipoles more than r²SCAN's do, so it probably exaggerates differences between layers. The slab's free faces can set its gap. The melt's height is fixed by an assumed volume for each oxide, which the added thickness mostly repeats.", "note": "This is one small glass. Its step scatters from glass to glass by 0.6 to 1.2 V, depending on the layer, so only the mean of many is a prediction. A state's shares are as the DFT code divides it among the atoms, and another division would give other shares.", "zero_of_the_shifts": "The blank only adds HfO₂ to HfO₂, which should shift nothing, yet its vacuum step lies 0.26 ± 0.05 V from that of the stack with no layer, for an unknown cause. So the zero of these shifts is unsure by about that much, and those from the blank were mostly more negative than the measured ones. This layer's mean shift is negative from the blank and positive from the stack with no layer, so the calculation doesn't show which way it moves a threshold.", "threshold_shift_of_all_cells_V": {"mean": -0.127, "standard_error": 0.072, "cells": 121, "mean_from_the_stack_with_no_layer": 0.141}, "r2SCAN": {"vacuum_step_hafnia_less_silica_eV": -2.194, "slab_gap_eV": 1.835, "highest_filled_state_shares": {"O": 0.92, "Si": 0.01, "Hf": 0.03, "V": 0.01, "Sc": 0.03}, "lowest_empty_state_shares": {"O": 0.26, "Si": 0.0, "Hf": 0.02, "V": 0.72, "Sc": 0.0}, "threshold_shift_V": 1.178, "largest_force_left_eV_per_angstrom": 0.082, "dopants": {"Sc": {"effective_coordination_number": 4.68, "oxygen_bond_angstrom": 2.069, "share_of_its_oxygens_on_Si": 0.22, "share_of_its_oxygens_on_Hf": 0.33}, "V": {"effective_coordination_number": 4.1, "oxygen_bond_angstrom": 1.743, "share_of_its_oxygens_on_Si": 0.25, "share_of_its_oxygens_on_Hf": 0.46}}, "Si_O_Si_bridges": 43, "oxygens_on_one_Si": 10, "O_O_bonds": 0}, "structure_from_the_learned_potentials": {"cell_angstrom": [10.5, 10.5, 30.0], "elements": "O Si O O O Si Si Si Si O O Si O O O O Si O O O O O O Si O Si O O O O O Si O O O O Si O O Si O O Si O Si Si O O O Si Si Si Si O Si Si O Si O O O Si Si O O O O O O O O O O Hf O O O Hf Hf Hf O O O Hf O O O O Hf Hf Hf Hf O Hf Hf O O O O O Hf Hf O O O Hf Hf Hf O O O O O O O Hf O O O O O O O Hf O O Hf Hf Hf O O Hf O O O O Hf O O O O O O Hf V V O Sc V O O Sc O O O V O O O O O O O V O O O V O O", "tags": "10011101111111000001100011010111011110101011100001010001110100000111000122221112212121111111212211222121222122221112111221121212211122112211221211111111111111111111111111", "positions_angstrom": [[4.881, 9.616, 12.447], [4.524, 10.298, 6.067], [1.972, 4.996, 6.613], [3.384, 0.071, 10.064], [9.02, 3.576, 17.749], [1.291, 4.037, 12.594], [3.104, 3.962, 7.184], [9.825, 6.341, 12.334], [5.794, 8.839, 11.354], [0.942, 8.517, 10.495], [8.516, 6.537, 13.249], [0.714, 8.807, 12.078], [10.379, 4.848, 12.529], [7.535, 2.9, 10.548], [4.598, 0.019, 7.705], [3.506, 0.895, 5.404], [0.924, 6.164, 7.079], [7.426, 4.479, 6.46], [9.435, 8.549, 8.777], [2.192, 4.641, 13.825], [7.387, 9.071, 11.604], [1.912, 10.171, 7.009], [0.801, 6.593, 8.648], [9.848, 1.529, 6.412], [3.582, 9.379, 18.956], [7.25, 6.233, 14.206], [3.828, 8.836, 5.843], [7.969, 1.032, 12.346], [4.62, 3.964, 6.516], [10.198, 3.23, 15.318], [4.517, 4.904, 11.099], [10.434, 7.562, 9.624], [3.237, 8.404, 8.362], [6.429, 3.037, 12.98], [1.025, 2.494, 12.985], [0.422, 7.428, 12.868], [4.024, 1.252, 10.984], [7.57, 10.186, 7.661], [7.062, 5.44, 10.771], [2.565, 8.672, 6.887], [9.926, 9.787, 12.251], [9.697, 3.078, 6.818], [6.866, 2.089, 11.784], [5.374, 7.308, 11.501], [5.75, 5.773, 11.669], [2.15, 1.126, 6.287], [9.974, 0.565, 7.725], [9.91, 5.659, 6.695], [6.497, 2.114, 7.048], [3.349, 4.168, 10.253], [7.138, 0.727, 6.477], [8.518, 10.24, 11.565], [8.919, 4.444, 7.166], [8.658, 4.427, 8.785], [4.135, 9.626, 8.99], [7.344, 4.255, 9.713], [5.453, 9.137, 9.788], [2.843, 4.297, 15.271], [6.092, 4.233, 8.663], [2.079, 9.387, 12.738], [2.488, 2.455, 7.183], [8.942, 10.105, 8.543], [6.124, 3.7, 7.119], [1.508, 7.546, 6.405], [8.492, 1.073, 5.632], [6.069, 5.634, 13.257], [8.769, 0.191, 10.029], [9.613, 6.705, 10.746], [3.309, 4.565, 8.649], [6.03, 0.002, 5.531], [0.724, 1.404, 5.554], [3.606, 2.588, 10.225], [3.585, 2.718, 22.778], [5.336, 3.835, 23.059], [0.089, 5.245, 22.577], [5.329, 5.206, 24.528], [1.794, 6.665, 20.832], [7.071, 0.208, 20.451], [7.023, 5.45, 20.466], [7.088, 1.252, 24.169], [7.086, 10.495, 22.587], [5.358, 2.605, 17.035], [1.834, 10.456, 24.541], [5.243, 2.903, 18.984], [7.083, 7.969, 22.77], [5.3, 9.389, 20.922], [8.942, 9.365, 20.776], [4.422, 4.451, 15.203], [1.925, 8.134, 19.36], [3.61, 0.257, 20.407], [0.113, 5.559, 20.475], [1.887, 2.906, 19.24], [3.574, 5.246, 22.578], [5.907, 3.153, 14.909], [8.839, 3.834, 23.062], [8.832, 5.208, 24.529], [1.811, 9.409, 20.932], [0.07, 7.088, 18.989], [8.841, 10.456, 24.539], [5.336, 10.456, 24.542], [5.333, 9.086, 23.069], [3.584, 5.491, 20.495], [3.582, 10.494, 22.585], [3.4, 1.585, 18.659], [0.088, 2.719, 22.78], [3.579, 6.497, 24.163], [1.836, 3.836, 23.066], [0.064, 0.464, 20.523], [0.087, 10.496, 22.581], [0.082, 7.97, 22.773], [5.339, 2.399, 24.588], [1.828, 7.649, 24.592], [8.804, 6.568, 20.708], [5.316, 6.64, 20.652], [5.364, 1.382, 20.366], [3.587, 1.249, 24.169], [7.062, 6.801, 18.879], [6.998, 9.316, 19.018], [5.046, 7.594, 17.108], [1.838, 2.398, 24.596], [5.334, 7.646, 24.591], [6.789, 7.594, 14.958], [5.271, 4.13, 20.939], [7.081, 6.499, 24.158], [1.882, 1.435, 20.691], [7.078, 5.245, 22.573], [5.274, 8.026, 19.128], [8.834, 9.087, 23.065], [0.088, 1.248, 24.169], [9.139, 8.666, 17.231], [1.784, 4.085, 20.912], [8.616, 8.01, 19.216], [7.09, 2.72, 22.775], [8.829, 7.649, 24.59], [4.962, 1.498, 14.682], [3.446, 6.876, 18.996], [1.832, 9.087, 23.066], [3.581, 7.97, 22.779], [3.597, 4.112, 18.985], [3.389, 1.14, 12.482], [1.832, 5.207, 24.539], [8.837, 2.399, 24.596], [8.957, 4.021, 20.733], [0.082, 6.501, 24.162], [0.872, 6.032, 17.289], [0.168, 9.316, 17.101], [8.774, 1.419, 20.812], [1.073, 1.724, 14.774], [5.419, 8.532, 15.762], [1.992, 4.36, 11.141], [0.849, 4.754, 18.618], [4.134, 1.128, 16.369], [10.035, 5.803, 16.466], [2.433, 2.798, 15.842], [2.691, 0.324, 14.892], [8.776, 3.708, 16.01], [10.452, 2.112, 19.163], [5.557, 10.055, 16.455], [7.583, 4.951, 15.226], [1.356, 7.951, 17.095], [2.169, 5.38, 16.359], [7.764, 2.448, 15.701], [5.641, 1.255, 11.091], [3.45, 10.153, 13.465], [0.264, 0.052, 15.991], [4.123, 8.733, 14.679], [7.017, 3.946, 19.144], [8.608, 2.766, 19.303], [0.481, 9.857, 18.759], [7.486, 1.579, 18.814]]}, "structure_after_r2SCAN": {"cell_angstrom": [10.5, 10.5, 30.0], "elements": "O Si O O O Si Si Si Si O O Si O O O O Si O O O O O O Si O Si O O O O O Si O O O O Si O O Si O O Si O Si Si O O O Si Si Si Si O Si Si O Si O O O Si Si O O O O O O O O O O Hf O O O Hf Hf Hf O O O Hf O O O O Hf Hf Hf Hf O Hf Hf O O O O O Hf Hf O O O Hf Hf Hf O O O O O O O Hf O O O O O O O Hf O O Hf Hf Hf O O Hf O O O O Hf O O O O O O Hf V V O Sc V O O Sc O O O V O O O O O O O V O O O V O O", "tags": "10011101111111000001100011010111011110101011100001010001110100000111000122221112212121111111212211222121222122221112111221121212211122112211221211111111111111111111111111", "positions_angstrom": [[4.796, 9.564, 12.366], [4.524, 10.298, 6.067], [1.972, 4.996, 6.613], [3.349, 0.051, 10.044], [8.93, 3.631, 17.476], [1.145, 3.968, 12.411], [3.104, 3.962, 7.184], [9.733, 6.279, 12.233], [5.767, 8.805, 11.305], [0.905, 8.478, 10.493], [8.42, 6.512, 13.119], [0.623, 8.727, 12.063], [10.223, 4.762, 12.386], [7.533, 2.8, 10.439], [4.598, 0.019, 7.705], [3.506, 0.895, 5.404], [0.924, 6.164, 7.079], [7.426, 4.479, 6.46], [9.435, 8.549, 8.777], [2.051, 4.561, 13.632], [7.338, 9.05, 11.62], [1.912, 10.171, 7.009], [0.801, 6.593, 8.648], [9.848, 1.529, 6.412], [3.447, 9.439, 18.601], [7.171, 6.27, 14.093], [3.828, 8.836, 5.843], [7.922, 1.014, 12.336], [4.62, 3.964, 6.516], [10.157, 3.213, 15.086], [4.419, 4.88, 11.116], [10.41, 7.549, 9.596], [3.237, 8.404, 8.362], [6.437, 3.125, 12.824], [0.905, 2.413, 12.751], [0.347, 7.324, 12.815], [3.981, 1.238, 10.954], [7.57, 10.186, 7.661], [7.027, 5.336, 10.802], [2.565, 8.672, 6.887], [9.851, 9.714, 12.271], [9.697, 3.078, 6.818], [6.851, 2.071, 11.715], [5.358, 7.268, 11.375], [5.683, 5.732, 11.619], [2.15, 1.126, 6.287], [9.974, 0.565, 7.725], [9.91, 5.659, 6.695], [6.497, 2.114, 7.048], [3.284, 4.152, 10.225], [7.138, 0.727, 6.477], [8.471, 10.214, 11.567], [8.919, 4.444, 7.166], [8.658, 4.427, 8.785], [4.135, 9.626, 8.99], [7.345, 4.207, 9.695], [5.474, 9.162, 9.752], [2.715, 4.301, 15.079], [6.092, 4.233, 8.663], [1.967, 9.332, 12.721], [2.488, 2.455, 7.183], [8.942, 10.105, 8.543], [6.124, 3.7, 7.119], [1.508, 7.546, 6.405], [8.492, 1.073, 5.632], [5.943, 5.654, 13.224], [8.749, 0.159, 10.039], [9.537, 6.687, 10.666], [3.309, 4.565, 8.649], [6.03, 0.002, 5.531], [0.724, 1.404, 5.554], [3.559, 2.578, 10.221], [3.452, 2.788, 22.414], [5.202, 3.905, 22.695], [-0.045, 5.315, 22.213], [5.195, 5.276, 24.164], [1.641, 6.744, 20.477], [6.956, 0.266, 20.091], [6.902, 5.522, 20.117], [6.955, 1.322, 23.805], [6.952, 10.565, 22.223], [5.318, 2.705, 16.788], [1.701, 10.526, 24.177], [5.104, 2.98, 18.706], [6.949, 8.039, 22.406], [5.161, 9.45, 20.571], [8.818, 9.436, 20.408], [4.283, 4.515, 15.017], [1.784, 8.201, 18.999], [3.481, 0.317, 20.048], [-0.018, 5.62, 20.117], [1.756, 2.966, 18.86], [3.44, 5.316, 22.214], [5.819, 3.274, 14.724], [8.706, 3.904, 22.698], [8.699, 5.279, 24.165], [1.672, 9.483, 20.568], [-0.071, 7.132, 18.619], [8.707, 10.526, 24.175], [5.202, 10.527, 24.178], [5.2, 9.157, 22.705], [3.427, 5.557, 20.136], [3.449, 10.564, 22.221], [3.307, 1.644, 18.332], [-0.046, 2.789, 22.416], [3.446, 6.567, 23.799], [1.702, 3.906, 22.702], [-0.048, 0.524, 20.161], [-0.046, 10.566, 22.217], [-0.052, 8.04, 22.409], [5.206, 2.469, 24.225], [1.694, 7.719, 24.228], [8.678, 6.635, 20.362], [5.181, 6.693, 20.313], [5.251, 1.433, 20.041], [3.453, 1.32, 23.805], [6.94, 6.84, 18.539], [6.86, 9.357, 18.682], [4.962, 7.551, 16.84], [1.705, 2.469, 24.232], [5.2, 7.716, 24.227], [6.748, 7.672, 14.782], [5.125, 4.201, 20.578], [6.947, 6.569, 23.794], [1.763, 1.505, 20.325], [6.945, 5.315, 22.209], [5.138, 8.079, 18.811], [8.7, 9.157, 22.701], [-0.046, 1.318, 23.805], [8.973, 8.723, 16.892], [1.648, 4.148, 20.548], [8.476, 8.066, 18.858], [6.956, 2.79, 22.411], [8.696, 7.719, 24.226], [4.893, 1.621, 14.473], [3.3, 6.943, 18.662], [1.698, 9.157, 22.702], [3.448, 8.04, 22.415], [3.453, 4.178, 18.637], [3.288, 1.096, 12.426], [1.699, 5.277, 24.176], [8.703, 2.47, 24.232], [8.853, 4.082, 20.407], [-0.052, 6.571, 23.799], [0.711, 6.096, 16.955], [0.011, 9.353, 16.741], [8.653, 1.496, 20.495], [1.013, 1.709, 14.551], [5.329, 8.535, 15.537], [1.866, 4.349, 10.993], [0.703, 4.811, 18.282], [4.086, 1.185, 16.146], [9.906, 5.802, 16.093], [2.329, 2.814, 15.701], [2.66, 0.3, 14.804], [8.722, 3.728, 15.74], [10.328, 2.148, 18.822], [5.451, 10.066, 16.214], [7.492, 5.014, 15.125], [1.198, 7.998, 16.719], [2.036, 5.435, 16.093], [7.697, 2.483, 15.432], [5.591, 1.235, 11.094], [3.364, 10.093, 13.362], [0.091, 0.061, 15.61], [3.994, 8.638, 14.513], [6.919, 3.958, 18.871], [8.492, 2.804, 19.0], [0.354, 9.917, 18.389], [7.398, 1.599, 18.472]]}, "run_times": ["melt and quench of 2 cells with the learned potential PET-MAD, 64 runs (170 atoms): 3,135 to 6,532 s each on 4 vCPUs (AMD EPYC).", "r²SCAN relaxation, 127 runs (170 atoms): 95 to 1,466 s each on 16 vCPUs (AMD EPYC, Intel Xeon).", "HSE06 single point, 4 runs (170 atoms): 606 to 835 s each on 16 vCPUs (AMD EPYC)."]}